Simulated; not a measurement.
{"formula": "TaMn2", "space_group": "P6_3/mmc", "property": "magnetocrystalline anisotropy and orbital moments", "method": {"name": "r²SCAN with spin–orbit coupling, in the projected form, by second variation, summed by tetrahedra, without the spins' canting", "program": "dft", "known_error": "On 20 ferromagnetic metals in our tests, given their measured structures and orders, it had the measured easy direction for 16 and the anisotropy constant within a factor of two for 10, but another order can reverse its sign. r²SCAN has no unique form for spins that can tilt. On 60 random magnets with small cells, in the DFT code but with smearing, older PAW data and coarser k-meshes, the spin–orbit part in its multicollinear form, which we trust less, differed from the projected form's by a median of 21%, and had the other sign for 6."}, "notes": ["With so heavy an element, second variation can be a third off a self-consistent result.", "The anisotropy is for 0 K, and includes the dipolar energy. We haven't tested the orbital moments against measurements.", "The remaining notes are on the crystal's structure and ground state.", "A non-collinear magnetic order, of which none was calculated, may be lower.", "r²SCAN can give a metal moments that are too large, or that the real one lacks, and can choose the wrong order."], "caution": "The crystal's structure or ground state is in some doubt; see the notes after the results.", "structure": {"cell": {"a": 4.972, "c": 7.988}, "sites": [["Ta", "4f", "1/3", "2/3", 0.0683], ["Mn", "2a", 0, 0, 0], ["Mn", "6h", 0.8284, 0.6568, 0.25]], "relaxed_in": "r²SCAN", "starting_structure": "a calculated one from the Materials Project"}, "values": {"anisotropy_constant_MJ_per_m3": 6.19, "anisotropy_energy_meV_per_magnetic_atom": 0.83, "easy_axis": "c", "hard_axis": "a", "direction_is_clear_of_the_k_point_error": true, "orbital_moments_μB": {"spins along c": {"Ta": 0.015, "Mn1": -0.001, "Mn2": -0.005}, "spins along [120]": {"Ta": 0.012, "Mn1": -0.015, "Mn2": -0.004}}}, "ground_state": {"method": "r²SCAN", "program": "dft", "energy_above_hull_meV_per_atom": 0, "magnetic_order": "antiferromagnetic"}, "notes_on_the_results": {"notes": ["In the calculated order, spins are opposed in 2/3 of the Mn2–Mn2 pairs at 2.41 Å and in all of the Mn1–Mn2 pairs at 2.48 Å. An element's sites are numbered as they come in the structure. The real crystal's pattern can be another.", "Spin–orbit coupling is added to the collinear state by second variation. In r²SCAN the spin moments within atomic spheres are Mn1 ±2.66, Mn2 ±2.77 μB.", "The easiest direction is c. Spins along [120] cost 0.83 meV per magnetic atom more, and along a, the hardest, 1.31. The barrier between the first two is K = 6.19 MJ/m³, to within about 0.12 from the k-points and how they are summed. The order has less symmetry than the crystal, and this is for the domain whose spins are reversed by the shortest step along [110] and kept by that along a.", "In meV per magnetic atom, the energy along [120] less that along c is made of +0.82 from spin–orbit coupling in second variation with smearing, +0.03 from removing the smearing and −0.03 from the dipolar fields between the atoms (without a sample's shape). Half the change in each element's spin–orbit energy is Ta +0.62, Mn +0.19. That splits what two elements cause together equally between them, and would add up to the first part if second order were exact.", "Orbital moments are means over a site's atoms, projected on orthogonalised (Löwdin) atomic orbitals, in second variation, and positive where parallel to the atom's spin.", "The dipolar part is summed over the spin density of the run without spin–orbit coupling. It leaves out each atom's field on itself, taking an atom to be all the points that lie nearest to it. With touching spheres as the atoms, it would be −0.02 meV per magnetic atom, in place of −0.03.", "In its projected form, r²SCAN sees the spin density only along the direction that is being tested, so a tilt of the spins away from that direction has no exchange field. Symmetry lets the spins cant when they lie along some of these directions. The projected form leaves out the energy of that canting, which can exceed the whole anisotropy, and reverse its sign.", "The finest k-mesh has 1,024 points. The directions' energies are summed on it by tetrahedra, which have no smearing but converge more slowly with the k-mesh. The density, the spin and orbital moments and the elements' shares have a Gaussian smearing of 0.1 eV. The PAW data and the cutoff, of 528 eV, are the defaults of the DFT code.", "The remaining notes are on the crystal's structure and ground state.", "In its magnetic order, a distortion strains the crystal by up to 1.1% and shifts atoms by up to 0.06 Å, which is averaged out in the structure that is given."]}, "run_times": {"this_property": ["r²SCAN single point (24 atoms, 128 k-points, spin-polarised): 55 s on 8 vCPUs (Intel Xeon).", "NumPy and SciPy, dipolar sum over the spin density: 9 s on 8 vCPUs (Intel Xeon).", "r²SCAN single point with force-theorem magnetic anisotropy, continued from the converged state (24 atoms, 128 k-points, 1,024-point k-mesh for the non-self-consistent bands, spin-polarised): 12 min on 8 vCPUs (Intel Xeon).", "Together these used 1.7 vCPU-hours."]}}